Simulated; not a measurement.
{"formula": "Ga2SbSe4", "space_group": "P4/nnc", "property": "point defect", "of": {"defect": "N on Se's site"}, "method": {"name": "HSE06 supercell at one k-point, with the atoms held where r²SCAN+rVV10 left them after a search in PBEsol, and corrected for its size", "program": "VASP 6.6.1, with our DFT code for the band gap and the permittivities, and pydefect 0.10.1 for the correction"}, "notes": ["Charges from +1 to −1 were calculated, in a supercell of 56 atoms whose images lie 10.8 Å apart. There, at one mean-value k-point, away from Γ, VASP relaxed nine defect structures with PBEsol, and then, with r²SCAN+rVV10, the best at each charge that the defect held. A relaxation stops, often at its first step in the second functional, once it is predicted to gain under 4 meV more in the first or 8 meV in the second, and that gain is counted. One that runs out of steps may have up to 50 meV left. The size correction (after Kumagai and Oba) uses a static permittivity of 11 to 27 by axis.", "Only the nearest neighbours are listed, so longer bonds may be left out.", "The remaining notes are on the crystal's structure and ground state.", "The gap in r²SCAN+rVV10 is typically 20 to 30% too narrow, by our tests."], "caution": "Some of these results are doubtful; see the notes after them.", "values": {"host_band_gap_eV": 2.48, "stable_charges": null, "transition_levels": [{"charges": "+1/-1", "above_valence_band_eV": null, "below_conduction_band_eV": null}]}, "structure": {"origin_choice": 2, "cell": {"a": 7.666, "c": 12.523}, "sites": [["Ga", "4c", 0.25, 0.75, 0.75], ["Ga", "4d", 0.25, 0.75, 0], ["Sb", "4e", 0.25, 0.25, 0.128], ["Se", "16k", 0.0746, 0.585, 0.126]], "relaxed_in": "r²SCAN+rVV10", "starting_structure": "a guess, made by putting other elements into another crystal's structure, and relaxing or resizing it with learned potentials"}, "ground_state": {"method": "r²SCAN+rVV10", "program": "our DFT code", "energy_above_hull_meV_per_atom": 0, "magnetic_order": "none"}, "notes_on_the_results": {"notes": ["VASP then ran HSE06 on two of the defect's structures and on the perfect cell, with the atoms held. Those are the states that were stable in r²SCAN or might become so, and the hybrid hasn't tested any other charge. The valence-band top is the perfect cell's highest level, moved by r²SCAN's step from its k-point to the true top, and the gap of 2.5 eV is HSE06's by our DFT code. These values leave out spin–orbit coupling, which narrows the ground state's gap by 0.07 eV.", "As the Fermi level rises through the gap, the defect's charge seems to go from +1 to −1. (+1/−1) isn't settled: at a charge of 0, the search for a trapped hole found only one that has at most a quarter of its orbital on any one atom, and whose depth this method can't give. Such a carrier can still be a small polaron that one atom shares with its neighbours. By r²SCAN or r²SCAN+rVV10, with the self-interaction taken out, most that we examined had over two thirds of their orbital on seven atoms. Whatever that state's energy, the charges +1 and −1 cross 0.34 eV above the valence-band top and 2.14 eV below the conduction-band bottom, so the acceptor level is at least that deep. The charge of +1 may not be stable at all, since the state at a charge of 0 may lie lower.", "Counting from the valence-band top, the study from r²SCAN+rVV10's energies, in the same gap, has (+1/−1) unsettled at 0.30 eV. Not all of that study's levels are settled.", "At a charge of −1, it has 2 Ga at 1.91 Å and 1 Sb at 2.07 Å, where Se had 2 Ga at 2.42 Å and 1 Sb at 2.90 Å, and lies 0.7 Å off the site. At a charge of +1, it has 2 Ga at 1.96 Å and 1 Sb at 2.04 Å, where Se had 2 Ga at 2.42 Å and 1 Sb at 2.90 Å, and lies 0.8 Å off the site, and one Sb atom has moved 0.7 Å off its site.", "At a charge of +1 at least one starting structure didn't settle, or rearranged the whole cell, and is left out.", "HSE06 often makes so wide a gap too narrow, by a few tenths of an eV or, in the widest, by over 2 eV, so levels may lie further from one edge or both than is given, and one just inside the true gap may be missed."], "on_the_method": {"known_error": "Only two deep acceptors' levels were checked, which were 0.06 and 0.13 eV deeper than measured."}}, "run_times": {"this_property": ["Our DFT code, r²SCAN single point (28 atoms, 18 k-points): 26 s on 4 vCPUs (Intel Xeon).", "Our DFT code, r²SCAN single point (28 atoms, 75 k-points): 8 s on 16 vCPUs (AMD EPYC).", "Our DFT code, r²SCAN single point with band energies (28 atoms, 18 k-points, bands at 24 k-points): 14 s on 16 vCPUs (AMD EPYC).", "Our DFT code, r²SCAN single point with band energies, 2 runs (28 atoms): 25 s (18 k-points, bands at 3 k-points) and 49 s (32 k-points, bands at 4 k-points) on 4 vCPUs (Intel Xeon).", "Our DFT code, HSE06 single point with band energies (28 atoms, 18 k-points, bands at 2 k-points): 3.5 min on 32 vCPUs (Intel Xeon).", "Our DFT code, r²SCAN DFPT Γ-point phonons, permittivity and Born charges with their ground state (28 atoms, 36 k-points, further k-points of its own for the field's response): 1.7 min on 16 vCPUs (AMD EPYC).", "pydefect, finite-size charge corrections, 38 runs: 2 to 5 s each on 4 vCPUs, summing to 2.1 min.", "Its runs, timed or not, include those on the perfect crystal, and the semilocal search for the defect's structures."]}}